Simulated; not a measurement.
{"property": "adsorption energy", "adsorbate": "OH", "adsorbate_name": "hydroxyl radical", "adsorbate_formula": "HO", "surface": "Ir(111), with a quarter layer of O in fcc hollows (2×2)", "series": ["Adsorption of OHx on Ir(111), with a quarter layer of O in fcc hollows (2×2), changing the number of H", "Adsorption of the radicals CH3, NH2, OH and F on Ir(111), with a quarter layer of O in fcc hollows (2×2), changing the element", "Adsorption of OH on metals with adsorbed O, changing the metal, with its usual cover of O"], "definition": "The energy of the slab with one adsorbate, less those of the relaxed clean slab and the free adsorbate, so that a negative one means binding. It has no zero-point, thermal or spin–orbit term.", "method": "Plane-wave PAW DFT, with a dipole correction and Gaussian smearing of 0.2 eV, extrapolated to none. r²SCAN+rVV10 relaxed the slabs at a cutoff of 570 eV with a shifted 2×2 mesh, and their energies are single points with a shifted 3×3 mesh. rev-vdW-DF2, vdW-DF2 and RPBE each relaxed the lowest structure and its references again, with no search of its own (so a looser form may be lower in it) and with the slab scaled to its own lattice, at 510 eV (570 for vdW-DF2). The free adsorbate is in a box, at Γ with 0.01 eV of smearing. The DFT code's cutoffs are the middle of a smooth edge, and its single points have its search for lower electronic states. The slab's runs have no spin, and that with the adsorbate was tested for a magnetic state.", "slab": "The slab was cut from the bulk crystal, with 4 atomic layers. The lowest 2 are held at the bulk's places. Its cell has 64 Ir and 4 O, and one adsorbate on one side, which is 0.98 per nm².", "search": "The learned potential PET-MAD with D3 and another learned potential proposed poses from 208 starts and 24 further moves. DFT took a few steps in 10 trials, and went on to relax 2. The search was for the whole molecule, and didn't look for its reactions, whose products may lie much lower. Starts were put in contact, so a barrier may lie between the gas and a structure here.", "known_errors": "This sort of face wasn't checked against measurements. On others r²SCAN+rVV10 mostly bound small adsorbates too strongly, with mean errors of 23% for atoms, radicals and CO on bare metals, 31% for other molecules there and 41% on bare conducting compounds. Against the RPA on its own structures, on Cu, Ru, Mo and TiN, r²SCAN+rVV10 bound molecules more strongly by 0.42 eV on average (44%, in 38 cases), and atoms and radicals by 0.45 eV (12%, in 17). rev-vdW-DF2 did so by 21% and 13%. In 70 random cases, two searches that were at least as thorough as this one differed by over 0.05 eV in five (by up to 1.2 eV, or about 50%), and in a sixth only one of them found a minimum with the molecule whole. So a lower structure is missed in a few per cent or more. In 25 cases, 1.3 to 2 times the area moved the energy by 0.02 eV on average (1%), and 0.19 at most. On ten metallic faces two more held layers moved CO's and O's energies by 0.06 eV on average (2%), and by 0.13 at most. ", "adsorption_energy_eV": {"r²SCAN+rVV10": -2.81, "rev-vdW-DF2": -2.91, "vdW-DF2": -2.53, "RPBE": -2.37}, "agreement": "The 4 functionals agree on the sign. They span 0.54 eV, or 19% of r²SCAN+rVV10's value.", "in_r²SCAN+rVV10": {"geometry": {"about": "A bond here is a distance within 0.4 Å of the sum of two covalent radii, or 0.3 Å with H.", "binding": "Its O is bonded to 1 Ir of the surface.", "bonds_to_the_surface": {"adsorbate O to surface Ir": {"ang": [1.95], "bond_index_ICOBI": [0.59]}}, "height_of_its_lowest_O_over_the_outermost_O_ang": 0.76, "its_most_changed_bonds_free_and_adsorbed_ang": {"O–H": [[0.973, 0.968]]}, "largest_move_in_the_slab_but_for_H_ang": {"Ir": 0.08}, "shortest_distance_to_its_periodic_images_ang": 10.08}, "parts_of_the_energy_eV": {"straining_the_slab": 0.07, "straining_the_adsorbate": 0.0, "joining_the_two_in_those_shapes": -2.88}, "rVV10's_term_within_the_whole_eV": -0.15, "bader_charges_e": {"net_on_the_adsorbate's_atoms": -0.4, "at_its_closest_bonds_before_and_after": {"adsorbate O": [-0.56, -0.97], "surface Ir": [-0.06, 0.31]}}, "dipole_of_the_free_adsorbate_debye": 1.64, "work_function_clean_and_covered_eV": [5.76, 5.8], "d_band_centre_of_the_clean_site_from_the_fermi_level_eV": {"Ir": -2.27}, "moments_muB": {"free_adsorbate": 1.0, "clean_slab": 0.0, "slab_with_the_adsorbate": 0.0, "of_which_on_the_adsorbate_by_hirshfeld": 0.0}, "vibrations": {"about": "Harmonic and unscaled. The slab is fixed. Modes against the surface are rough, and those under 100 cm⁻¹ aren't listed.", "free_per_cm": [3716], "adsorbed_per_cm": [3725, 936, 556, 192, 154, 127], "change_of_zero_point_energy_on_adsorption_eV": 0.12}, "other_relaxed_structures": [{"binding": "Its O is bonded to 2 Ir of the surface.", "closest_bonds": ["adsorbate O to surface Ir, 2.10 Å", "adsorbate O to surface Ir (which had 1 O among its neighbours), 2.17 Å"], "energy_from_the_same_zero_eV": -2.52}], "structure": {"about": "In Å, from the slab's nearest atom, with z along the outward normal.", "cell_ang": [[10.844, 0.0, 0.0], [-5.422, 9.391, 0.0], [0.0, 0.0, 25.0]], "adsorbate": ["O -0.01 0.04 1.95", "H -0.01 -0.86 2.30"], "nearest_atoms_of_the_slab": ["Ir 0.00 0.00 0.00", "O -0.01 -3.11 1.20", "Ir -1.44 -2.33 -0.02", "Ir 1.42 -2.33 -0.02", "O -2.71 1.56 1.17", "O 2.70 1.57 1.18", "Ir -1.30 2.41 0.00", "Ir 1.29 2.40 -0.01", "Ir -2.74 -0.08 -0.01", "Ir 2.73 -0.07 -0.01"]}}, "as_the_other_functionals_relaxed_it": {"rev-vdW-DF2": {"lattice_longer_by_percent": 0.6, "bond_from_its_O_to_Ir_ang": 1.96}, "vdW-DF2": {"lattice_longer_by_percent": 4.0, "bond_from_its_O_to_Ir_ang": 2.01}, "RPBE": {"lattice_longer_by_percent": 1.4, "bond_from_its_O_to_Ir_ang": 1.98}}, "orbital_levels_from_the_vacuum_eV": {"about": "An empty level within 1.2 eV of the vacuum is left out.", "r²SCAN+rVV10": {"free_adsorbate": {"highest_filled": -7.69, "lowest_empty": -5.34}}}, "runs_below": "They are those on the slab with its adsorbate, and any that ran out of memory. The references' had like inputs, and are left out with their warnings. The first steps were stopped after six on purpose, which the DFT code can call a failure.", "run_times": ["relaxations with a learned potential, and not DFT (70 atoms): 8 s on one shared H100.", "search for poses with the learned potential PET-MAD-S 1.6.0 and D3 (70 atoms): 490 s on 16 vCPUs (AMD EPYC).", "r²SCAN+rVV10 first steps from several poses in the DFT code, 3 runs (70 atoms): 268 to 940 s each on 8 vCPUs (AMD EPYC, Intel Xeon).", "r²SCAN+rVV10 forces at displaced structures, for vibrations, in the DFT code (70 atoms): 780 s on 8 vCPUs (AMD EPYC).", "r²SCAN+rVV10 single point (70 atoms): 2,219 s on 16 vCPUs (Intel Xeon).", "r²SCAN+rVV10 single point (70 atoms): 563 s on 8 vCPUs (Intel Xeon).", "rev-vdW-DF2 relaxation (70 atoms): 99 s on 8 vCPUs (AMD EPYC).", "rev-vdW-DF2 single point (70 atoms): 320 s on 8 vCPUs (Intel Xeon).", "vdW-DF2 relaxation (70 atoms): 292 s on 8 vCPUs (Intel Xeon).", "vdW-DF2 single point (70 atoms): 99 s on 8 vCPUs (AMD EPYC).", "RPBE relaxation (70 atoms): 102 s on 8 vCPUs (AMD EPYC).", "RPBE single point (70 atoms): 96 s on 8 vCPUs (AMD EPYC)."]}